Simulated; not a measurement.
{"material": "amorphous Si₅₆Mg₃₅K₉ oxide", "family": "silicate glasses and oxynitrides", "design": {"base": "Si", "second": "Mg", "second_percent": 35, "third": "K", "third_percent": 9, "fourth": null, "fourth_percent": 0, "nitrogen": 0}, "nominal_atomic_percent": {"K": 3.58, "Mg": 13.92, "O": 60.24, "Si": 22.27}, "method": "One cell of this glass, which learned potentials quenched from the melt and DFT then relaxed. One cell's values scatter about the glass's. Springs kept the hot anions from pairing. So fast a quench leaves more disorder than a real glass has, and the composition may really crystallise or unmix. VASP then calculated the cells in r²SCAN+rVV10 at one k-point, without spin. A cell counts as relaxed if no force is over 0.15 eV/Å. A learned potential proposes how the ions follow a strain or a field, and directions in which it slides are pinned. That can leave one cell's modulus a fifth too high. The moduli are Voigt's averages, an upper bound. Neighbours are counted within 1.32 times the cation's usual distance to its three nearest anions, and their means are over the cations. The mean bond length averages each kind of bond's median. The formation energy is from the elements' crystals and molecules, whose runs had their own cutoff and k-meshes, with no correction. The electrons' responses are plain r²SCAN's. The spectrum is of independent electrons on a finer mesh, with the empty bands raised by HSE06's shift. Tauc's line is fitted where α is 30,000 to 200,000 per cm, and no gap is given where it ends well below the cells' lowest transitions. The index is at 633 nm, from ε∞ in a finite field, with that spectrum's dispersion.", "check_against_measurements": {"summary": "Against measurements on dense films and bulk glasses of oxides and oxynitrides, this method's mean error, and its root-mean-square error in a change, were: density 1% low and 5% (45 cases); Young's modulus 18% low and 21% (29 cases); index 1% high and 3% (34 cases); dielectric constant κ 3% low and 37% (76 cases); Tauc gap 13% low and 23% (31 cases, and 1 with no value). Over amorphous materials of all sorts, they were 1% high and 2% for 50 bond lengths, and 1% high and 13% for 53 coordination numbers. No formation energy or thermal conductivity was compared.", "properties": {"density": {"bar": "met", "least_change_taken_as_resolved": "12%"}, "Young's modulus": {"bar": "missed, with an error in a change of 21% (23% among films), against a bar of 11% and 64% for predicting no change", "least_change_taken_as_resolved": "26%"}, "refractive index": {"bar": "missed, with an error in a change of 4.1% among films, against a bar of 3.5% and 19% for predicting no change", "least_change_taken_as_resolved": "7%"}, "dielectric constant κ": {"bar": "missed, with an error in a change of 37% (45% among films), against a bar of 15% and 90% for predicting no change", "least_change_taken_as_resolved": "57%"}, "Tauc gap": {"bar": "missed, with an error in a change of 23%, against a bar of 9% and 39% for predicting no change", "least_change_taken_as_resolved": "26%"}, "mean bond length": {"bar": "missed, with an error in a change of 2.7% among films, against a bar of 2% and 22% for predicting no change", "least_change_taken_as_resolved": "4%"}, "mean coordination number": {"bar": "missed, with an error in a change of 13% (15% among films), against a bar of 10% and 69% for predicting no change", "least_change_taken_as_resolved": "17%"}}}, "atoms_in_the_cell": {"K": 4, "Mg": 14, "O": 60, "Si": 22}, "density_g_per_cm3": 2.437, "youngs_modulus_gpa": 61.386, "mean_coordination": 4.65, "mean_bond_length_angstrom": 1.997, "formation_energy_ev_per_atom": -2.908, "static_dielectric_constant": 6.475, "refractive_index": 1.517, "tauc_gap_ev": 5.88, "bulk_modulus_gpa": 41.341, "shear_modulus_gpa": 24.505, "electronic_dielectric_constant": 2.272, "hse06_gap_between_levels_at_gamma_ev": 5.034, "failures": [], "structure_from_the_learned_potential": {"cubic_cell_side_angstrom": 11.261, "positions_angstrom": {"K": [[1.582, 10.604, 1.027], [4.107, 2.205, 9.783], [6.469, 3.216, 1.4], [0.137, 7.815, 6.359]], "Mg": [[5.3, 10.405, 0.538], [11.146, 5.736, 1.828], [6.936, 9.958, 3.046], [6.827, 4.821, 9.705], [9.827, 10.91, 3.634], [1.759, 7.769, 3.049], [3.559, 9.963, 4.079], [2.142, 5.597, 8.276], [8.472, 7.946, 8.684], [9.768, 4.209, 11.052], [7.879, 2.527, 7.089], [7.072, 8.395, 5.936], [5.847, 4.22, 4.61], [8.985, 11.196, 6.371]], "O": [[6.425, 3.521, 8.286], [0.178, 3.364, 6.835], [4.911, 5.769, 8.067], [6.245, 8.561, 4.174], [4.77, 10.343, 2.51], [9.719, 9.162, 0.791], [4.804, 3.183, 3.405], [3.927, 9.692, 10.728], [8.883, 9.279, 3.202], [6.108, 6.662, 0.876], [10.502, 1.121, 2.545], [4.87, 1.098, 0.923], [1.511, 10.058, 4.01], [9.564, 1.783, 6.257], [4.785, 8.351, 8.515], [10.343, 7.788, 8.923], [10.585, 5.989, 11.019], [2.775, 7.04, 7.211], [8.609, 6.97, 1.821], [7.904, 7.86, 10.717], [7.717, 6.127, 8.537], [8.004, 5.12, 11.235], [10.265, 3.805, 1.679], [1.596, 5.783, 3.067], [4.25, 10.555, 5.76], [3.785, 6.718, 10.827], [1.771, 5.353, 0.605], [9.177, 4.526, 7.029], [6.274, 0.956, 3.167], [3.416, 1.094, 3.312], [6.795, 5.122, 6.288], [7.804, 0.703, 7.887], [9.937, 3.411, 9.28], [1.731, 10.619, 6.603], [10.555, 10.327, 5.457], [4.036, 5.357, 1.778], [8.56, 7.15, 6.33], [1.925, 7.997, 1.091], [0.103, 5.436, 8.416], [10.955, 7.58, 2.683], [6.977, 2.574, 5.284], [2.608, 3.124, 5.014], [5.263, 4.536, 10.795], [5.952, 10.549, 9.373], [3.589, 7.994, 3.936], [4.683, 3.778, 6.253], [7.695, 9.453, 7.522], [8.128, 0.172, 4.564], [2.382, 3.355, 2.38], [1.47, 6.939, 9.829], [3.543, 10.733, 8.386], [5.211, 7.542, 6.119], [8.459, 10.202, 9.864], [3.358, 1.521, 6.954], [7.156, 9.956, 0.979], [0.685, 1.221, 5.178], [8.371, 2.485, 3.072], [10.619, 3.232, 4.239], [2.667, 3.852, 7.808], [5.475, 5.98, 4.013]], "Si": [[8.308, 9.398, 0.011], [11.106, 6.62, 9.643], [3.273, 11.15, 6.841], [4.326, 7.225, 7.444], [10.901, 2.397, 5.612], [4.81, 5.782, 0.415], [2.24, 6.884, 0.029], [3.3, 2.73, 3.585], [7.455, 1.593, 4.122], [3.189, 3.068, 6.538], [5.052, 7.441, 4.387], [10.029, 2.633, 2.816], [7.69, 6.6, 0.546], [7.408, 10.627, 8.643], [0.829, 10.85, 5.27], [9.592, 8.253, 2.204], [10.494, 4.087, 7.953], [8.125, 5.784, 7.009], [5.637, 4.533, 7.311], [2.496, 4.941, 2.054], [4.472, 9.754, 9.252], [4.799, 0.723, 2.479]]}}, "structure_relaxed_by_dft": {"cubic_cell_side_angstrom": 11.222, "positions_angstrom": {"K": [[1.54, 10.608, 1.027], [4.091, 2.19, 9.726], [6.473, 3.16, 1.364], [0.136, 7.775, 6.324]], "Mg": [[5.265, 10.366, 0.551], [11.102, 5.721, 1.828], [6.899, 9.936, 3.033], [6.798, 4.814, 9.658], [9.786, 10.87, 3.629], [1.745, 7.75, 3.057], [3.56, 9.912, 4.07], [2.148, 5.596, 8.284], [8.443, 7.919, 8.644], [9.744, 4.193, 11.006], [7.857, 2.523, 7.065], [7.066, 8.381, 5.89], [5.83, 4.188, 4.58], [8.959, 11.156, 6.366]], "O": [[6.419, 3.506, 8.244], [0.209, 3.35, 6.806], [4.914, 5.754, 8.044], [6.223, 8.529, 4.139], [4.755, 10.311, 2.512], [9.695, 9.123, 0.809], [4.772, 3.142, 3.377], [3.9, 9.636, 10.706], [8.833, 9.243, 3.216], [6.081, 6.643, 0.872], [10.454, 1.113, 2.532], [4.825, 1.098, 0.918], [1.508, 9.988, 4.001], [9.537, 1.779, 6.223], [4.795, 8.328, 8.482], [10.312, 7.804, 8.885], [10.534, 5.987, 10.979], [2.768, 7.022, 7.19], [8.573, 6.936, 1.831], [7.887, 7.831, 10.679], [7.711, 6.101, 8.491], [7.975, 5.092, 11.187], [10.229, 3.799, 1.667], [1.582, 5.759, 3.075], [4.257, 10.518, 5.743], [3.766, 6.681, 10.777], [1.745, 5.339, 0.602], [9.164, 4.509, 6.98], [6.253, 0.951, 3.152], [3.37, 1.072, 3.316], [6.781, 5.101, 6.245], [7.779, 0.72, 7.878], [9.915, 3.396, 9.238], [1.733, 10.574, 6.589], [10.517, 10.285, 5.45], [4.01, 5.324, 1.77], [8.549, 7.137, 6.281], [1.911, 7.979, 1.104], [0.103, 5.44, 8.377], [10.914, 7.55, 2.713], [6.932, 2.561, 5.282], [2.575, 3.137, 4.998], [5.246, 4.502, 10.754], [5.937, 10.514, 9.366], [3.574, 7.954, 3.923], [4.656, 3.775, 6.224], [7.673, 9.429, 7.497], [8.092, 0.164, 4.564], [2.342, 3.328, 2.361], [1.46, 6.935, 9.796], [3.543, 10.707, 8.368], [5.206, 7.505, 6.086], [8.448, 10.182, 9.841], [3.345, 1.522, 6.919], [7.13, 9.93, 0.98], [0.697, 1.207, 5.145], [8.34, 2.49, 3.082], [10.602, 3.238, 4.218], [2.661, 3.849, 7.808], [5.467, 5.94, 3.973]], "Si": [[8.288, 9.366, 0.02], [11.06, 6.622, 9.604], [3.273, 11.114, 6.822], [4.323, 7.203, 7.415], [10.881, 2.391, 5.582], [4.789, 5.751, 0.414], [2.228, 6.873, 0.033], [3.255, 2.711, 3.573], [7.423, 1.586, 4.12], [3.166, 3.072, 6.52], [5.041, 7.399, 4.358], [9.993, 2.633, 2.803], [7.665, 6.57, 0.545], [7.389, 10.6, 8.627], [0.832, 10.798, 5.255], [9.552, 8.217, 2.224], [10.477, 4.078, 7.914], [8.113, 5.767, 6.955], [5.625, 4.518, 7.273], [2.47, 4.919, 2.05], [4.458, 9.716, 9.235], [4.766, 0.736, 2.481]]}}, "run_times": ["melt and quench on the learned potential PET-MAD-S 1.6 (with VASP's single points, to correct its pressure), 6 runs (97 to 103 atoms): 6,988 to 8,361 s each on 4 vCPUs (AMD EPYC).", "r²SCAN+rVV10 relaxation in VASP, 6 runs (97 to 103 atoms): 203 to 1,307 s each on 16 vCPUs (AMD EPYC, Intel Xeon).", "r²SCAN response to a field in VASP, 4 runs (97 to 103 atoms): 644 to 1,363 s each on 16 vCPUs (AMD EPYC, Intel Xeon).", "r²SCAN response to a field in VASP (again, by damped steps, as the Born charges had missed their sum rule), 2 runs (100 atoms): 1,766 to 3,123 s each on 16 vCPUs (AMD EPYC, Intel Xeon).", "r²SCAN+rVV10 force constants in VASP, 4 runs (97 to 103 atoms): 471 to 812 s each on 16 vCPUs (AMD EPYC, Intel Xeon).", "r²SCAN+rVV10 elastic constants in VASP, 6 runs (97 to 103 atoms): 648 to 3,779 s each on 16 vCPUs (AMD EPYC, Intel Xeon).", "HSE06 levels in VASP, 4 runs (97 to 103 atoms): 81 to 211 s each on 16 vCPUs (AMD EPYC, Intel Xeon).", "r²SCAN optical spectrum in VASP, 4 runs (97 to 103 atoms): 401 to 649 s each on 16 vCPUs (AMD EPYC, Intel Xeon)."]}